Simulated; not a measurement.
{"formula": "Nb2BN", "space_group": "Cmcm", "property": "Seebeck coefficient against doping and temperature", "of": {"carriers": "holes"}, "method": {"name": "Boltzmann equation at a constant relaxation time, on HSE06's bands with spin–orbit coupling, as our own script fitted them to its levels and r²SCAN's", "program": "The DFT code and BoltzTraP2 26.3.1", "known_error": "In our tests on five undoped semimetals at 300 K, it had the wrong sign in two, and missed the measured coefficients by 8 to 79 μV/K, while it gave another, Fe₂VAl, a false gap of about 1 eV. In later tests with the DFT code on ScAs and WSi₂, whose bands overlap by over 1 eV, it had the right signs, and missed their small coefficients by up to 7 μV/K. Our only test on a doped crystal whose bands overlap by over 0.1 eV in r²SCAN was Cu₃SbSe₄, which is really a semiconductor, and there it missed measured coefficients by up to 370 μV/K."}, "notes": ["Each mass is that of one parabolic band with as many holes and the same conductivity or Seebeck coefficient. Those are of the holes alone, and count the undoped crystal's own among them. The Seebeck mass is null where no such band was found.", "The values without an axis are for grains of all orientations side by side.", "While one sign of carrier conducts, the coefficient depends on how the relaxation time changes with energy, and not on its length. The second set of values has scattering in proportion to the density of states, which in doped crystals missed measurements by more, nearly always falling short, and sometimes had the wrong sign. Among undoped semimetals it had the measured sign in CoSi, NbP, NbAs, TaAs and ScAs, but on r²SCAN's bands not in Fe₂VAl.", "Doping only moves the Fermi level in the static crystal's bands, which is crude at 10²¹ per cm³. Phonon drag and polarons are left out, and whether the crystal can be so doped or so heated isn't calculated."], "caution": "Some of these results are doubtful; see the notes after them.", "values": {"seebeck_coefficient_microvolt_per_K": null}, "structure": {"cell": {"a": 3.166, "b": 17.91, "c": 3.115}, "sites": [["Nb", "4c", 0, 0.073, 0.25], ["Nb", "4c", 0, 0.3187, 0.25], ["B", "4c", 0, 0.4728, 0.25], ["N", "4c", 0, 0.1944, 0.25]], "relaxed_in": "r²SCAN", "starting_structure": "a calculated one from the Open Quantum Materials Database"}, "ground_state": {"method": "r²SCAN", "program": "dft", "energy_above_hull_meV_per_atom": 33, "magnetic_order": "none"}, "notes_on_the_results": {"notes": ["The interpolation puts a band edge 106 meV beyond every calculated level, which is more than our check allows. So the figures are only a guide, and aren't counted as this crystal's values.", "The bands are r²SCAN's, corrected by a fit to HSE06's own levels at 85 k-points. Near the edges the fit misses a point that is left out of it by about 11 meV, on average.", "The bands have an overlap of 2.02 eV, against an overlap of 1.63 eV in r²SCAN with spin–orbit coupling. A narrow gap or an overlap can change much with the method, and these results with it.", "Within 0.3 eV of their top, the valence bands have maxima at a point near k = (0.04, 0.01, 0.4) (4 valleys) and at the zone-boundary point k = (0, 0, 0.5) (one valley, 0.07 eV lower). Here k is in the reciprocal axes of the conventional cell. Valleys with a barrier of under 15 meV between them count as one.", "BoltzTraP2 interpolated the bands from 609 k-points that symmetry leaves distinct, and misses further points in and around the overlap by about 11 meV.", "If the real crystal has a gap, even HSE06 may leave it too narrow or closed, since the structure was relaxed without one, which can move the bonds that set it.", "The undoped crystal's own electrons and holes change the coefficient by 10 μV/K or more up to 10²¹ per cm³ at 300 K, up to 10²¹ at 600 K and up to 10²¹ at 900 K, and the second set's often at heavier doping and lower temperature too. Those values, of which some even have their sign reversed, hang on the overlap, and on giving electrons and holes the same relaxation time.", "The undoped values hang on the overlap, and the coefficient above all on the assumption that electrons and holes have the same relaxation time.", "No doping that was calculated gives the coefficient the carriers' own sign, so they have no power factor."]}, "run_times": {"this_property": ["r²SCAN+SOC single point with band energies, 7 runs (8 atoms, 640 k-points): from 14 s (bands at 38 k-points) to 20 s (bands at 141 k-points) on 16 vCPUs (AMD EPYC), summing to 2.1 min.", "Gaussian-process model of a hybrid's correction to the bands, 4 runs: 1 s each on 4 vCPUs (AMD EPYC), summing to 4 s.", "HSE06+SOC single point with band energies, 3 runs (8 atoms, 60 k-points, light settings): from 6.2 min (bands at 20 k-points) to 6.3 min (bands at 27 k-points) on 16 vCPUs (AMD EPYC), summing to 19 min.", "BoltzTraP2, band interpolation and Boltzmann transport (8 atoms, 11 bands, 609 irreducible k-points): 10 s on 4 vCPUs (AMD EPYC).", "BoltzTraP2, band interpolation and search for valleys (8 atoms, 11 bands, 609 irreducible k-points): 7 s on 4 vCPUs (AMD EPYC).", "Together these used 5.6 vCPU-hours."]}}